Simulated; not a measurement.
{"formula": "BaTiSi3O9", "space_group": "P-6c2", "property": "the bulk modulus, at the volume where the RPA's energy is least", "method": {"name": "the RPA on the bulk modulus, starting from the crystal as relaxed in r²SCAN", "program": "VASP 6.6.1; our DFT code", "by_quantity": ["bulk modulus: RPA"], "in_general": "Exact exchange plus correlation in the random-phase approximation (RPA), on r²SCAN's orbitals (usually PBEsol's with Na), at five volumes, without vibrations. The ground state's method gives the curve's shape. Against measurements listed by Goldzak et al. (2022) and Levämäki et al. (2014), it missed on average by 2% for seven simple insulators, 4% for ten nonmagnetic transition metals and 7% for five soft metals. r²SCAN missed by 3, 8 and 6%. VASP gives the exchange and correlation energies, or our DFT code for a soft metal, and the other repeats them only in a separate check. Our own scripts choose the cells, combine and extrapolate the runs, and fit the curve.", "caveats": ["The error is judged from the energies' scatter and their changes with the settings, and from the error of the volume, on which a modulus depends steeply. It leaves out the RPA's own error."]}, "notes": ["VASP calculated the energy by the RPA, with exact exchange, on r²SCAN's orbitals, at 10.98, 12.14, 13.41, 14.82 and 16.38 Å³ per atom. The cell's shape changes as it does under a slight pressure in r²SCAN. At each volume, r²SCAN relaxed the atoms.", "The exact exchange has a correction for the frozen outer core of Si, from separate runs with and without those shells in the valence.", "The error is judged from the energies' scatter and their changes with the settings, and from the error of the volume, on which a modulus depends steeply. It leaves out the RPA's own error. The calculations went as far as 18 k-points, with reduced cutoffs on the finest mesh."], "values": {"bulk_modulus_by_the_RPA_in_GPa": 122}, "structure": {"cell": {"a": 6.653, "c": 9.797}, "sites": [["Ba", "2a", 0, 0, 0], ["Ti", "2c", "1/3", "2/3", 0], ["Si", "6k", 0.448, 0.0443, 0.25], ["O", "6k", 0.4123, 0.2722, 0.25], ["O", "12l", 0.0969, 0.4211, 0.1131]], "relaxed_in": "r²SCAN", "starting_structure": "a measured one from the Crystallography Open Database"}, "notes_on_the_results": {"notes": ["Bulk modulus by the RPA: 122 ± 7 GPa, at zero pressure and without vibrations. That is at 13.40 Å³ per atom, where its energy is least.", "From the same cells r²SCAN gives 120 GPa, at its own 13.41 Å³ per atom. The two methods' own moduli differ by no more than the error, so this doesn't settle which is the larger.", "At those volumes the RPA's energy lies 241, 56, 0, 48 and 172 meV per atom above the lowest of them, and r²SCAN's figures are 239, 55, 0, 46 and 167.", "r²SCAN's curve is scaled and tilted to fit the RPA's energies, which scatter about it by 0.6 meV per atom. The symmetry is kept, so nothing here tests whether the crystal is stable."], "on_the_method": {"uncertainty_of_the_calculation": {"bulk modulus": "7 GPa"}}}, "run_times": {"this_calculation": ["Our DFT code, r²SCAN relaxation in a fixed cell, 7 runs (28 atoms, 144 k-points): from 19 s (2 steps) to 42 s (5 steps) on 16 vCPUs (AMD EPYC), summing to 3.8 min."]}}